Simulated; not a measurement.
{"formula": "Ag3I2Cl", "space_group": "P3m1", "property": "relaxed structure and formation energy", "method": {"name": "r²SCAN+rVV10", "program": "our DFT code"}, "notes": ["A learned potential took the relaxation's first steps, and DFT finished it. No distortion of lower symmetry was looked for, except any that an order of spins or orbitals brings, so the crystal may be unstable against one.", "The values with spin–orbit coupling rest on a further run, with no atom moved. All the others leave it out. In our tests on six compounds, our DFT code and VASP differed by 0.01 eV per atom on average in the coupling's effect on the formation energy.", "The hull is built from a list of measured and predicted phases of these elements, in the same method. Most of those were relaxed by a learned potential and then loosely by DFT, which in a few left the potential's cell as it was.", "In our tests the cohesive energies of 22 transition metals missed by 0.4 eV per atom on average, and a compound carries its elements' errors in proportion.", "A label such as Ag1 counts that element's sites, in the structure's order.", "The formation energy is relative to fcc Ag, solid I₂ and Cl₂ molecules.", "r²SCAN+rVV10 puts Cu's and Ag's filled d levels too high, so such a compound's gap is typically 1 to 2 eV too narrow, and can close.", "With spin–orbit coupling a gap in r²SCAN+rVV10 is usually too narrow, so it needn't be nearer the real one than the gap without."], "structure": {"cell": {"a": 4.496, "c": 10.816}, "sites": [["Ag", "1a", 0, 0, 0], ["Ag", "1b", "1/3", "2/3", 0.3615], ["Ag", "1c", "2/3", "1/3", 0.6462], ["I", "1a", 0, 0, 0.741], ["I", "1b", "1/3", "2/3", 0.0991], ["Cl", "1c", "2/3", "1/3", 0.4083]], "relaxed_in": "r²SCAN+rVV10", "before_relaxation": {"source": "a calculated one from the Alexandria database", "space_group": "P3m1", "cell": {"a": 4.558, "c": 11.116}, "sites": [["Ag", "1a", 0, 0, 0], ["Ag", "1b", "1/3", "2/3", 0.3525], ["Ag", "1c", "2/3", "1/3", 0.6513], ["I", "1a", 0, 0, 0.7443], ["I", "1b", "1/3", "2/3", 0.0973], ["Cl", "1c", "2/3", "1/3", 0.4148]]}}, "values": {"formation_energy_eV_per_atom": -0.345, "energy_above_hull_meV_per_atom": 59, "cohesive_energy_eV_per_atom": 2.63, "band_gap_eV": 1.34, "gap_is_direct": true, "least_direct_gap_eV": 1.34, "density_g_per_cm3": 5.38, "volume_Å3_per_atom": 31.55, "magnetic_order": "none", "formation_energy_with_spin_orbit_eV_per_atom": -0.333, "band_gap_with_spin_orbit_eV": 1.13, "least_direct_gap_with_spin_orbit_eV": 1.13, "dimensions_of_bonding": 3, "is_polar": true, "nearest_neighbours_Å": {"Ag–Cl": 2.57, "Ag–I": 2.79}, "neighbours": {"Ag1": "4 I (1 at 2.80 and 3 at 2.81 Å) [AgI₄ tetrahedron, angles 106 to 112°]", "Ag2": "3 Cl at 2.64 Å and 1 I at 2.84 Å [AgCl₃I, with angles of 101 and 116°]", "Ag3": "1 Cl at 2.57 Å and 3 I at 2.79 Å [AgClI₃ tetrahedron]", "I1": "4 Ag (3 at 2.79 and 1 at 2.80 Å)", "I2": "4 Ag (3 at 2.81 and 1 at 2.84 Å)", "Cl": "4 Ag (1 at 2.57 and 3 at 2.64 Å)"}, "lowest_mixture_of_other_formulas": [{"formula": "AgI", "space_group": "P6_3mc", "share_of_atoms": 0.667, "formation_energy_eV_per_atom": -0.269, "structure_is_from": "the Materials Project"}, {"formula": "AgCl", "space_group": "Fm-3m", "share_of_atoms": 0.333, "formation_energy_eV_per_atom": -0.673, "structure_is_from": "the Materials Project"}], "energy_above_that_mixture_meV_per_atom": 59}, "notes_on_the_results": {"notes": ["Through its 4 I, Ag1 shares corners with 12 Ag (Ag–I–Ag 106 to 112°). Through its 1 I and 3 Cl, Ag2 shares corners with 12 Ag (Ag–Cl/I–Ag 101 to 116°). Through its 3 I and 1 Cl, Ag3 shares corners with 12 Ag (Ag–Cl/I–Ag 101 to 112°).", "Another structure of this formula, one from Alexandria in space group Imm2, lies 10 meV per atom below the crystal. That structure has a formation energy of −0.355 eV per atom and 31.5 Å³ per atom, and is listed with 6 atoms in its primitive cell. On its own mesh of k-points, that structure's gap is 1.6 eV in r²SCAN+rVV10.", "No moments survive from a start with parallel spins.", "The band gap is direct, at Γ."], "on_the_method": {"known_error": "On compounds with a large volume per atom in our tests, it missed measured formation enthalpies by 0.06 eV per atom and volumes by 1.7% on average. Its competing phases and elements may have used any of our builds. Put on one zero, their energies agreed within 0.13 meV per atom in nine of ten, but about one magnetic run in fifty ended in another state."}}, "run_times": {"relaxation_and_ground_state": ["The learned potential PET-MAD, first guess at the structure, which DFT may not use (6 atoms): 14 s on 4 vCPUs (Intel Xeon).", "Our DFT code, r²SCAN+rVV10 single point, 3 runs (6 atoms): from 10 s (50 k-points) to 21 s (243 k-points) on 4 vCPUs (Intel Xeon), summing to 45 s.", "Our DFT code, r²SCAN+rVV10 relaxation (6 atoms, 50 k-points, 5 steps): 28 s on 4 vCPUs (Intel Xeon).", "Our DFT code, r²SCAN+rVV10 single point with band energies, 2 runs (6 atoms, 75 k-points): 16 s (bands at 4 k-points) and 23 s (bands at 54 k-points) on 4 vCPUs (Intel Xeon).", "Our DFT code, r²SCAN+rVV10+SOC single point with band energies (6 atoms, 50 k-points, bands at 6 k-points): 23 s on 4 vCPUs (Intel Xeon).", "Our DFT code, r²SCAN+rVV10+SOC single point with band energies (6 atoms, 50 k-points, with a search for the band edges over many further k-points): 11 s on 16 vCPUs (Intel Xeon).", "Together these used 13 vCPU-minutes."]}}